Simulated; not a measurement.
{"formula": "YZr2NiCu2Al3", "space_group": "Amm2", "property": "orbital make-up of the electronic states", "method": {"name": "r²SCAN, with Löwdin's projections of the states", "program": "our DFT code", "known_error": "In our tests on 61 crystals, our DFT code and VASP agreed within 0.05 eV on a centre and 1 point on a share nine times in ten, but another choice of orbitals often changes a share by 10 to 60% of itself, and typically moves a centre by 0.1 eV, or by 0.3 for an early metal's d and 0.7 for a metal's p."}, "notes": ["Our DFT code projects the states on free atoms' orbitals, made orthogonal by Löwdin's method, and our own script averages over energy, so counts and shares are approximate.", "A shell's centre is the mean energy of the middle 80% of its filled states, over all its element's atoms, and its marks are the means around their 10% and 90% points. Its count includes its share of the bonds, so a formally empty shell has one too.", "Energies are from the Fermi level, and states are counted down to −12 eV, or −17 for Y 4d, Zr 4d and Al 3p. A shell may have gaps between its marks, so its centre is a mean and needn't be a level. Weight in a distant band can pull a mark far out, and the centre too.", "Densities of states are of both spins, and are converged to about 5%, except beside narrow peaks and in dips. Those at the Fermi level are averaged over about 0.1 eV, so beside a steep edge they take in its tail.", "The rest of the states lies in shells that aren't named, such as most elements' outer s, or in no orbital, as between the atoms. Most metals' empty p shells aren't projected on, so their neighbours' counts and shares take in part of that weight.", "The d shell of Y is wide enough to take in part of the neighbours' states, so its weight in the filled states and at the Fermi level can be too high."], "structure": {"cell": {"a": 4.027, "b": 11.481, "c": 6.632}, "sites": [["Y", "2a", 0, 0, 0], ["Zr", "4d", 0, 0.204, 0.3856], ["Ni", "2a", 0, 0, 0.5762], ["Cu", "4e", 0.5, 0.1713, 0.0907], ["Al", "2b", 0.5, 0, 0.3524], ["Al", "4e", 0.5, 0.1221, 0.7038]], "relaxed_in": "r²SCAN", "starting_structure": "a calculated one from the Open Quantum Materials Database"}, "values": {"filled_shells": {"Y 4d": {"electrons_per_atom": 2.3, "centre_eV": -2.12, "lower_mark_eV": -5.1, "upper_mark_eV": -0.2}, "Zr 4d": {"electrons_per_atom": 3.1, "centre_eV": -1.83, "lower_mark_eV": -4.6, "upper_mark_eV": -0.2}, "Ni 3d": {"electrons_per_atom": 8.9, "centre_eV": -2.21, "lower_mark_eV": -3.1, "upper_mark_eV": -1.1}, "Cu 3d": {"electrons_per_atom": 9.6, "centre_eV": -3.45, "lower_mark_eV": -3.9, "upper_mark_eV": -2.7}, "Al 3p": {"electrons_per_atom": 2.5, "centre_eV": -2.74, "lower_mark_eV": -6.0, "upper_mark_eV": -0.5}}, "states_at_the_fermi_level_per_eV_per_atom": 0.63, "mean_states_per_eV_per_atom_in_ranges_from_the_fermi_level": {"−1.5 to 0 eV": 0.73, "−0.3 to 0 eV": 0.85, "0 to 0.3 eV": 0.54, "0 to 1.5 eV": 0.51}, "shares_at_the_fermi_level_percent": {"Zr 4d": 42, "Al 3p": 19, "Y 4d": 15, "Cu 3d": 6, "Ni 3d": 5, "the rest": 13}, "states_at_the_fermi_level_per_eV_per_atom_of_its_element": {"Y 4d": 0.87, "Zr 4d": 1.21, "Ni 3d": 0.3, "Cu 3d": 0.17, "Al 3p": 0.35}}, "ground_state": {"method": "r²SCAN", "program": "our DFT code", "energy_above_hull_meV_per_atom": 28, "magnetic_order": "none"}, "notes_on_the_results": {"notes": ["Within 1.5 eV of the Fermi level the density of states, per eV and atom and averaged over about 0.1 eV, is highest (0.92) at −0.20 eV. It stays above half of that from −1.58 to +0.23 eV, which reaches beyond those 1.5 eV. Within 1.5 eV of the Fermi level it is lowest (0.23) at +0.40 eV."]}, "run_times": {"this_property": ["Our DFT code, r²SCAN single point with density of states (9 atoms, 324 k-points, 2,304-point k-mesh for the density of states): 32 s on 16 vCPUs (AMD EPYC)."]}}